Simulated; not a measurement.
{"formula": "HfCuP2", "space_group": "P4/nmm", "property": "electric field gradients and quadrupole couplings", "method": {"name": "r²SCAN", "program": "dft", "known_error": "In our tests on 74 crystals, 83 quadrupole couplings of various elements lay typically 10% from the measured ones, and within 25% four times in five, though small ones can be far off."}, "notes": ["The gradients are for atoms at rest. Vzz is the tensor's principal value of largest size. A coupling is the size of eQVzz/h, for the isotope's tabulated quadrupole moment Q (Stone, IAEA, INDC(NDS)-0833, 2021). A site's number counts its element's sites in the structure's order.", "Spin–orbit coupling is left out, which can move the gradients at and beside Hf. In our tests it moved some heavy elements' by next to nothing, and Bi's in Bi₂Se₃ by over half."], "caution": "Some of these results are doubtful; see the notes after them.", "values": {"sites": {"Hf": {"Vzz_1e21_V_per_m2": 1.7, "asymmetry": 0.0, "isotope": "177Hf", "quadrupole_coupling_size_MHz": 139, "highest_NQR_line_MHz": 29.8}, "Cu": {"Vzz_1e21_V_per_m2": 0.6, "asymmetry": 0.0, "Vzz_axis": "along c", "isotope": "63Cu", "quadrupole_coupling_size_MHz": 3.22, "highest_NQR_line_MHz": 1.61}, "P1": {"Vzz_1e21_V_per_m2": -8.11, "asymmetry": 0.0}, "P2": {"Vzz_1e21_V_per_m2": 2.61, "asymmetry": 0.0}}}, "structure": {"origin_choice": 2, "cell": {"a": 3.572, "c": 9.265}, "sites": [["Hf", "2c", 0.25, 0.25, 0.2849], ["Cu", "2a", 0.75, 0.25, 0], ["P", "2b", 0.75, 0.25, 0.5], ["P", "2c", 0.25, 0.25, 0.8243]], "relaxed_in": "r²SCAN", "starting_structure": "a calculated one from the Alexandria database"}, "ground_state": {"method": "r²SCAN", "program": "dft", "energy_above_hull_meV_per_atom": 68, "magnetic_order": "none"}, "notes_on_the_results": {"notes": ["By Löwdin's projections, Cu's d orbitals hold 9.74 electrons, and dxy + dx²−y² − (dxz + dyz)/2 − dz² is +0.02, with z along the axis of Vzz. These counts move charge from anions to cations, so they compare only between sites with like neighbours, and to about 0.03 electron. A positive imbalance makes Vzz more positive, but uneven p orbitals, which aren't counted, often outweigh it.", "At Hf, P1 and P2, a coarser mesh of k-points may change the gradient by up to a quarter, or by 0.04 × 10²¹ V/m² where it is small."]}, "run_times": {"this_property": ["r²SCAN single point with electric field gradients (8 atoms, 3,380 k-points): 14 s on 16 vCPUs (AMD EPYC).", "r²SCAN single point with electric field gradients (8 atoms, 1,568 k-points): 28 s on 4 vCPUs (AMD EPYC).", "r²SCAN single point (8 atoms, 726 k-points): 19 s on 4 vCPUs (AMD EPYC).", "Together these used 6.9 vCPU-minutes."]}}